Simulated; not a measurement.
{"formula": "Tb5Zr3Ni16As12", "space_group": "P-62m", "property": "Bader charges", "method": {"name": "r²SCAN, with Bader's analysis of the density", "program": "our DFT code", "known_error": "In our tests on ten compounds of lanthanides with 4f in the core, our DFT code's charge on the lanthanide was 0.03 to 0.08 e higher than VASP's, and no other element's differed by more."}, "notes": ["Sites are numbered by element in the order of the structure's list, and are given only where an element's atoms differ by 0.05 e or more.", "A Bader charge is not an oxidation state: in a salt it's usually smaller, and in an alloy it also counts how the atoms share the space.", "Our own script averages the atoms' charges, and gives any maximum of the density on a bond between two like atoms of a non-metal or metalloid to those atoms.", "Electrons between the atoms, as in an electride, count as an atom's unless the density has a maximum there.", "The remaining notes are on the crystal's structure and ground state.", "Tb is calculated as trivalent, with its 4f electrons held in the core, so their moment and levels are left out. Its PAW file is pslibrary's, regenerated with an added f projector that was set by agreement with VASP."], "structure": {"cell": {"a": 12.675, "c": 3.919}, "sites": [["Tb", "2c", "1/3", "2/3", 0], ["Tb", "3g", 0.1861, 0, 0.5], ["Zr", "3f", 0.5677, 0, 0], ["Ni", "1a", 0, 0, 0], ["Ni", "3g", 0.7249, 0, 0.5], ["Ni", "6j", 0.185, 0.8079, 0], ["Ni", "6k", 0.1201, 0.4856, 0.5], ["As", "3f", 0.3587, 0, 0], ["As", "3f", 0.8218, 0, 0], ["As", "6k", 0.1735, 0.6965, 0.5]], "relaxed_in": "r²SCAN", "starting_structure": "a calculated one from the Materials Project"}, "values": {"mean_charges_e": {"Tb": 1.63, "Zr": 1.64, "Ni": -0.17, "As": -0.86}, "charges_of_unlike_sites_e": {"Ni1": -0.51, "Ni2": -0.19, "Ni3": -0.13, "Ni4": -0.14, "As1": -0.86, "As2": -0.78, "As3": -0.91}, "mean_basin_volumes_Å3": {"Tb": 16.1, "Zr": 13.1, "Ni": 12.8, "As": 18.4}}, "ground_state": {"method": "r²SCAN", "program": "our DFT code", "energy_above_hull_meV_per_atom": 0, "magnetic_order_without_4f_moments": "none"}, "run_times": {"this_property": ["Our DFT code, r²SCAN single point with Bader charges (36 atoms, 208 k-points): 4.0 min on 16 vCPUs (Intel Xeon)."]}}